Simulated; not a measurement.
{"formula": "IrF4", "space_group": "Cmce", "property": "refractive index and optical absorption", "method": {"name": "r²SCAN+rVV10 by independent particles, moved to HSE06's gap, without excitons, local fields, phonons or spin–orbit coupling", "program": "dft", "known_error": "We have no test on magnets, and in our tests on 54 other crystals with direct gaps over 1.2 eV, it missed the refractive index measured below the gap by 3% on average."}, "notes": ["The shift exceeds the gap that it corrects, so the strength of the absorption near the edge is uncertain. Where that absorption is strong, the index is uncertain too, even at long wavelengths. In a magnet one shift for all transitions is crude, and those within an ion's own shell, which colour many such crystals, are missing. Its magnetic order, with its orbitals, has less symmetry than the given structure, and so adds to any difference between polarisations. Domains, or warmth, would average that part out. Local fields would lower the index and the absorption most for light polarised perpendicular to its layers. In our tests on four layered semiconductors, that index less the one within the layers was 0.2 to 0.6 too high, so a large birefringence may be half the real one, and a small one many times too small or of the wrong sign. If p, d or f levels of Ir form a band edge, spin–orbit coupling mixes them, which can brighten a weak or forbidden transition, though not one that parity forbids, and can shrink the spread between polarisations.", "Spin–orbit coupling, which is left out, may change the gap and this spectrum.", "The onsets share the error of HSE06's gap. In our one test on a magnet of a 4d or 5d metal HSE06's gap was about 2 eV wider than the measured one, and in 44 magnetic insulators of 3d metals it missed by 0.7 eV on average.", "Coordinates of k are in the reciprocal axes of the conventional cell.", "The remaining notes are on the crystal's structure and ground state.", "Without a U, the gap in r²SCAN+rVV10 of a compound with moments on an open d shell can be several times too narrow.", "The magnetic orders were compared without spin–orbit coupling, which is strong on Ir, and can change which is lowest.", "r²SCAN+rVV10 can choose the wrong magnetic order, or give one to a crystal that really has none."], "caution": "Some of these results are doubtful; see the notes after them.", "values": {"refractive_index_at_long_wavelengths": 2.09, "electronic_permittivity": 4.36, "refractive_index_at_589_nm": 1.99, "refractive_index_at_589_nm_by_polarisation": {"along a": 2.38, "along b": 1.84, "along c": 1.89}, "birefringence_at_long_wavelengths": 0.288, "birefringence_at_589_nm": 0.381, "abbe_number": null, "onset_of_direct_absorption_at_1_per_μm_eV": 1.84, "onset_above_band_gap_eV": 0.11, "onset_of_direct_absorption_at_10_per_μm_eV": 1.97, "direct_absorption_at_589_nm_per_μm": 26, "efficiency_of_an_ideal_solar_cell_0.5_μm_thick_by_direct_absorption_percent": 23.4}, "structure": {"cell": {"a": 5.484, "b": 9.45, "c": 4.682}, "sites": [["Ir", "4a", 0, 0, 0], ["F", "8e", 0.25, 0.0882, 0.25], ["F", "8f", 0, 0.1559, 0.7499]], "relaxed_in": "r²SCAN+rVV10", "starting_structure": "a calculated one from the Alexandria database"}, "ground_state": {"method": "r²SCAN+rVV10", "program": "dft", "energy_above_hull_meV_per_atom": 43, "magnetic_order": "ferromagnetic", "kind_of_order_is_decided_in_this_method": false}, "notes_on_the_results": {"notes": ["Every transition is moved up by 1.49 eV, which makes the least direct gap 1.82 eV, as in HSE06. The band gap in HSE06 is 1.73 eV, and without phonons nothing is absorbed between the two.", "The transition across r²SCAN+rVV10's least direct gap, at a point near k = (0.28, 0.22, 0), is forbidden or nearly so: its Kane energy 2|p|²/m is under 0.01 eV. No transition at that point up to 3.0 eV higher has a mean Kane energy of 1 eV.", "Some polarisation reaches 1 per μm at 1.83 eV, and at 1.95 eV all of them do, a spread of 0.12 eV. By axis, it is first reached at 1.83 eV along a, 1.94 eV along b and 1.83 eV along c.", "Up to 9 eV, the mean ε₂, smoothed by 0.1 eV, has peaks of 3.2 at 2.1 eV, 2.5 at 3.6 eV, 6.0 at 5.0 eV and 1.9 at 7.4 eV.", "Light of 589 nm lies above the direct gap, so the index there is the real part of a complex one, which we haven't tested and which can change fast with the wavelength. The mean index doesn't rise from 656 nm to 486, where it is 2.67 and 2.24, so it has no Abbe number.", "Sunlight (AM1.5G) offers 21.6 mA/cm² above the band gap of 1.73 eV, of which a film 500 nm thick on a mirror, with no reflection at its front, absorbs 17.8 by direct transitions. With only the radiative loss of a perfect absorber with that gap, a film's efficiency would be 23.4%. That is as uncertain as the absorption near the edge.", "The order of its spins splits polarisations that the given structure makes alike, so the spread of the onsets is unsure, and the birefringence may owe something to that order.", "The remaining notes are on the crystal's structure and ground state.", "The crystal lies 43 meV per atom above another structure of this formula, one from the Materials Project in space group Fdd2.", "The magnetic order is undecided, since an order that lay near or below parallel spins in rougher runs has no final run on this structure.", "A distortion to a lower symmetry strains the crystal by up to 0.4% and shifts atoms by up to 0.09 Å, which is averaged out in the structure that is given."]}, "run_times": {"this_property": ["HSE06 single point with band energies (10 atoms, 64 k-points, bands at 4 k-points, spin-polarised): 69 s on 16 vCPUs (Intel Xeon).", "r²SCAN+rVV10 single point with independent-particle optics (10 atoms, 336 k-points, 84 bands, k·p interpolation between the k-points, spin-polarised): 46 s on 16 vCPUs (AMD EPYC).", "r²SCAN+rVV10 single point with independent-particle optics (10 atoms, 336 k-points, 1 k-point for the optics, 23 empty bands, spin-polarised): 36 s on 16 vCPUs (AMD EPYC).", "Together these used 40 vCPU-minutes."]}}